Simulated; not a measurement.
{"formula": "CuAuSe4", "space_group": "P2/c", "property": "orbital make-up of the electronic states", "method": {"name": "r²SCAN, with Löwdin's projections of the states", "program": "our DFT code", "known_error": "In our tests on 61 crystals, our DFT code and VASP agreed within 0.05 eV on a centre and 1 point on a share nine times in ten, but another choice of orbitals often changes a share by 10 to 60% of itself, and typically moves a centre by 0.1 eV, or by 0.3 for an early metal's d and 0.7 for a metal's p."}, "notes": ["Our DFT code projects the states on free atoms' orbitals, made orthogonal by Löwdin's method, and our own script averages over energy, so counts and shares are approximate.", "A shell's centre is the mean energy of the middle 80% of its filled states, over all its element's atoms, and its marks are the means around their 10% and 90% points. Its count includes its share of the bonds, so a formally empty shell has one too.", "Energies are from the Fermi level, and states are counted down to −12 eV, or −17 for Se 4p. A shell may have gaps between its marks, so its centre is a mean and needn't be a level. Weight in a distant band can pull a mark far out, and the centre too.", "Densities of states are of both spins, and are converged to about 5%, except beside narrow peaks and in dips. Those at the Fermi level are averaged over about 0.1 eV, so beside a steep edge they take in its tail.", "The rest of the states lies in shells that aren't named, such as most elements' outer s, or in no orbital, as between the atoms. Most metals' empty p shells aren't projected on, so their neighbours' counts and shares take in part of that weight.", "These states are calculated without spin–orbit coupling, which would split Au 5d and Se 4p.", "The remaining notes are on the crystal's structure and ground state.", "r²SCAN puts Cu's and Ag's filled d levels too high, so such a compound's gap is typically 0.6 to 1.1 eV too narrow, and can close."], "values": {"filled_shells": {"Cu 3d": {"electrons_per_atom": 9.7, "centre_eV": -2.42, "lower_mark_eV": -3.7, "upper_mark_eV": -1.2}, "Au 5d": {"electrons_per_atom": 9.3, "centre_eV": -4.98, "lower_mark_eV": -6.5, "upper_mark_eV": -3.3}, "Se 4p": {"electrons_per_atom": 4.3, "centre_eV": -3.8, "lower_mark_eV": -6.8, "upper_mark_eV": -1.0}}, "states_at_the_fermi_level_per_eV_per_atom": 0.018, "mean_states_per_eV_per_atom_in_ranges_from_the_fermi_level": {"−1.5 to 0 eV": 0.57, "−0.3 to 0 eV": 0.043, "0 to 0.3 eV": 0.083, "0 to 1.5 eV": 0.3}, "shares_at_the_fermi_level_percent": {"Se 4p": 68, "Cu 3d": 15, "Au 5d": 9, "the rest": 7}, "states_at_the_fermi_level_per_eV_per_atom_of_its_element": {"Cu 3d": 0.017, "Au 5d": 0.01, "Se 4p": 0.019}}, "structure": {"cell": {"a": 8.059, "b": 4.344, "c": 9.111, "beta": 123.81}, "sites": [["Cu", "2e", 0, 0.0459, 0.25], ["Au", "2b", 0.5, 0.5, 0], ["Se", "4g", 0.1927, 0.4129, 0.1962], ["Se", "4g", 0.2863, 0.1119, 0.0321]], "relaxed_in": "r²SCAN", "starting_structure": "a calculated one from the Alexandria database"}, "ground_state": {"method": "r²SCAN", "program": "our DFT code", "energy_above_hull_meV_per_atom": 0, "magnetic_order": "none"}, "notes_on_the_results": {"notes": ["Within 1.5 eV of the Fermi level the density of states, per eV and atom and averaged over about 0.1 eV, is highest (0.96) at −0.95 eV. Within 1.5 eV of the Fermi level it is lowest (0.017) at −0.05 eV."]}, "run_times": {"this_property": ["Our DFT code, r²SCAN single point with density of states (12 atoms, 112 k-points, 1,215-point k-mesh for the density of states): 34 s on 16 vCPUs (AMD EPYC)."]}}